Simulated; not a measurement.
{"formula": "MgPd6Ag5", "space_group": "Cmmm", "property": "Bader charges", "method": {"name": "r²SCAN, with Bader's analysis of the density", "program": "our DFT code", "known_error": "In our tests on over 100 crystals, our DFT code's and VASP's mean charges of an element differed by 0.01 e in the median, and by about 0.3 e at most, in perchlorates, where our DFT code's match a calculation with all the electrons."}, "notes": ["Sites are numbered by element in the order of the structure's list, and are given only where an element's atoms differ by 0.05 e or more.", "A Bader charge is not an oxidation state: in a salt it's usually smaller, and in an alloy it also counts how the atoms share the space.", "Our own script averages the atoms' charges, and gives any maximum of the density on a bond between two like atoms of a non-metal or metalloid to those atoms.", "Electrons between the atoms, as in an electride, count as an atom's unless the density has a maximum there."], "structure": {"cell": {"a": 4.053, "b": 12.138, "c": 7.772}, "sites": [["Mg", "2a", 0, 0, 0], ["Pd", "4l", 0, 0.5, 0.2433], ["Pd", "8n", 0, 0.1652, 0.2476], ["Ag", "2d", 0, 0, 0.5], ["Ag", "4i", 0, 0.332, 0], ["Ag", "4j", 0, 0.334, 0.5]], "relaxed_in": "r²SCAN", "starting_structure": "a calculated one from the Alexandria database"}, "values": {"mean_charges_e": {"Mg": 1.61, "Pd": -0.31, "Ag": 0.05}, "charges_of_unlike_sites_e": {"Pd1": -0.39, "Pd2": -0.27, "Ag1": 0.12, "Ag2": -0.05, "Ag3": 0.12}, "mean_basin_volumes_Å3": {"Mg": 5.5, "Pd": 17.6, "Ag": 16.0}}, "ground_state": {"method": "r²SCAN", "program": "our DFT code", "energy_above_hull_meV_per_atom": 19, "magnetic_order": "none"}, "run_times": {"this_property": ["Our DFT code, r²SCAN single point with Bader charges (12 atoms, 480 k-points): 21 s on 16 vCPUs (Intel Xeon)."]}}